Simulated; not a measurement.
{"formula": "MgCoGe", "space_group": "P4/nmm", "property": "magnetic ground state among collinear orders", "method": {"name": "r²SCAN", "program": "dft", "known_error": "On metals of V to Ni other than oxides and halides in our tests, it told rightly whether a magnet has a net moment or is an antiferromagnet in 82 of 96, made strong magnets' net moments 14% too large on average, and gave moments to 13 of 22 that have no magnetic order."}, "notes": ["The moments are spins alone, and a site's is that within a sphere whose radius is about 0.4 of its atom's shortest bond."], "caution": "Some of these results are doubtful; see the notes after them.", "values": {"magnetic_order": "antiferromagnetic", "kind_of_order_is_decided_in_this_method": false, "net_moment_μB_per_formula_unit": 0.0, "site_moments_μB": {"Co": [0.36, -0.36]}, "list_of_orders": [{"order": "the ground state's order (spins opposed in all of the Co–Co pairs at 2.73 Å)", "energy_meV_per_magnetic_atom": -0.5}, {"order": "no moments", "energy_meV_per_magnetic_atom": 0}]}, "structure": {"origin_choice": 2, "cell": {"a": 3.857, "c": 6.113}, "sites": [["Mg", "2c", 0.25, 0.25, 0.3185], ["Co", "2a", 0.75, 0.25, 0], ["Ge", "2c", 0.25, 0.25, 0.7758]], "relaxed_in": "r²SCAN", "starting_structure": "a calculated one from the Materials Project"}, "ground_state": {"method": "r²SCAN", "program": "dft", "energy_above_hull_meV_per_atom": 0}, "notes_on_the_results": {"notes": ["By their coarse meshes of k-points, the list's energies can be several meV off.", "An estimate puts this formula's other structure higher. It rests on a stored DFT result in the DFT code's r²SCAN+rVV10, shifted by a fit to the scale of the DFT code's r²SCAN. Only the shift depends on a structure that a learned potential relaxed.", "The magnetic order is undecided, since the lowest states are too close to rank with confidence. The values are for one of them. Spins are opposed in all of the Co–Co pairs at 2.73 Å and in none at 3.86 Å. The spins form alternating (100) layers, 1.9 Å apart. DFT often gives a metal weak moments that the real one lacks, so this one's may not be real.", "This is the lowest state found from nine collinear starts. The list's distances and energies, per Co, are from rougher runs with fewer k-points, on the structure relaxed from parallel spins. With the full k-points, and relaxed only where that promised a gain, this state lies 0.6 meV per Co below the state without moments."]}}